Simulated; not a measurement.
{"formula": "LaZn3As3", "space_group": "Pnma", "property": "band gap under pressure", "method": {"name": "r²SCAN, from cells of slightly less and more volume with the shape and atoms relaxed, at 0 K", "program": "dft", "known_error": "In our tests of r²SCAN on nine mostly stiff crystals without moments, the gap's dE/d ln V was on average 1.0 eV from the measured one and its dE/dP 7 meV per GPa, though a soft crystal's error per GPa can be many times that."}, "caution": "Some of these results are doubtful; see the notes after them.", "values": {"gap_slope_with_pressure_meV_per_GPa": -17.3, "gap_slope_with_log_volume_eV": 1.21, "least_direct_gap_slope_with_log_volume_eV": null, "hydrostatic_bulk_modulus_GPa": 69.6}, "structure": {"cell": {"a": 12.613, "b": 4.1, "c": 11.563}, "sites": [["La", "4c", 0.1622, 0.25, 0.0602], ["Zn", "4c", 0.0511, 0.25, 0.7655], ["Zn", "4c", 0.2211, 0.25, 0.3485], ["Zn", "4c", 0.4339, 0.25, 0.9643], ["As", "4c", 0.138, 0.25, 0.5664], ["As", "4c", 0.3543, 0.25, 0.7634], ["As", "4c", 0.4139, 0.25, 0.382]], "relaxed_in": "r²SCAN", "starting_structure": "a measured one from the Crystallography Open Database"}, "ground_state": {"method": "r²SCAN", "program": "dft", "energy_above_hull_meV_per_atom": 0, "band_gap_eV": 0.36, "magnetic_order": "none"}, "notes_on_the_results": {"notes": ["With 1% less and more volume (steps of 0.01 in ln V), and the shape and atoms relaxed, the pressure changes by +0.71 and −0.68 GPa, which is a bulk modulus of 69.6 GPa. Each 1% of volume changes a by 0.36%, b by 0.24% and c by 0.40%.", "The r²SCAN gap changes by −12 meV when squeezed and by +12 meV when stretched, so dE/d ln V is 1.21 eV and dE/dP is −17.3 meV per GPa.", "The least direct gap changes by −15 meV when squeezed and by +8 meV when stretched. Those make no single slope. The squeezed side alone gives a dE/d ln V of 1.46 eV and the stretched side 0.76, and neither counts as a result.", "The remaining notes are on the crystal's structure and ground state.", "In r²SCAN, a gap as narrow as this crystal's is often half the real one, or less."]}, "run_times": {"this_property": ["r²SCAN relaxation in a fixed cell, 6 runs (28 atoms, 84 k-points): from 23 s (1 step) to 71 s (5 steps) on 16 vCPUs (AMD EPYC), summing to 4.7 min.", "r²SCAN single point with band energies, 3 runs (28 atoms, 40 k-points, bands at 16 k-points): 12 to 14 s each on 16 vCPUs (AMD EPYC), summing to 40 s.", "Together these used 85 vCPU-minutes."]}}